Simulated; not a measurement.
{"formula": "K2Fe3(P2O7)2·2H2O", "space_group": "P2_1/c", "property": "magnetic ordering temperature, exchange couplings and magnons", "method": {"name": "r²SCAN+U (U = 2.5 eV on Fe) fit to collinear orders' energies, with a classical Monte Carlo", "program": "The DFT code and UppASD 6.0.2", "known_error": "On oxides and fluorides with a U it was mostly too low, and came within a quarter of the measured ordering temperature for 7 of 9 in our first test but only 1 of 11 in a second, where it gave 0.1 to 2 times the measured one, and it was far too high for a ferromagnetic iodide."}, "notes": ["These values belong to the calculated collinear order, which may well not be the real one, and another order would have others.", "The couplings are from the energies of collinear orders, with the relaxed crystal held. 15 runs were made, in cells of up to 116 atoms. The k-meshes have 8 to 27 points.", "The model leaves out anisotropy, which can hold a collinear order against a small gain.", "The Curie–Weiss temperature is much rougher than an ordering temperature, and can have the wrong sign where couplings compete.", "A coupling's neighbours are the number of such pairs that an atom of its first site has, on average.", "With the same couplings, quantum spins S would have mean-field and Curie–Weiss temperatures (S + 1)/S times as large as these classical ones.", "With a U the couplings and magnons may still be too strong. Classical spins order too low, which can hide that in the temperature.", "An element's sites are numbered as they come in the structure.", "The remaining notes are on the crystal's structure and ground state.", "In our tests on oxides, the gap in r²SCAN with a U missed measured ones by 0.5 eV on average, and was about as often too wide as too narrow.", "r²SCAN+U can choose the wrong magnetic order, or give one to a crystal that really has none."], "caution": "Some of these results are doubtful; see the notes after them.", "values": {"neel_temperature_K": null, "mean_field_temperature_K": null, "curie_weiss_temperature_K": -1.0, "model_keeps_the_order": false, "magnon_bandwidth_meV": null, "mean_spins_with_what_they_induce_μB": {"Fe1": 4.0, "Fe2": 4.0}, "chief_couplings": [{"pair": "Fe1–Fe2", "distance_Å": 3.19, "neighbours": 2, "spins": "parallel", "J_meV": 1.16}, {"pair": "Fe1–Fe2", "distance_Å": 4.8, "neighbours": 2, "spins": "opposed", "J_meV": -0.58}, {"pair": "Fe1–Fe2", "distance_Å": 5.16, "neighbours": 2, "spins": "opposed", "J_meV": -0.03}, {"pair": "Fe2–Fe2", "distance_Å": 3.45, "neighbours": 1, "spins": "parallel", "J_meV": -0.69}, {"pair": "Fe2–Fe2", "distance_Å": 4.99, "neighbours": 2, "spins": "opposed", "J_meV": -0.2}, {"pair": "Fe2–Fe2", "distance_Å": 6.97, "neighbours": 1, "spins": "parallel", "J_meV": 0.02}, {"pair": "Fe1–Fe1", "distance_Å": 6.22, "neighbours": 4, "spins": "opposed", "J_meV": -0.21}]}, "structure": {"cell": {"a": 9.095, "b": 8.207, "c": 9.347, "beta": 97.94}, "sites": [["K", "4e", 0.4229, 0.2285, 0.0192], ["Fe", "2a", 0, 0, 0], ["Fe", "4e", 0.1388, 0.6427, 0.9981], ["H", "4e", 0.2193, 0.0362, 0.7298], ["H", "4e", 0.3806, 0.5045, 0.2078], ["P", "4e", 0.0988, 0.1988, 0.2896], ["P", "4e", 0.3041, 0.5638, 0.7319], ["O", "4e", 0.0078, 0.2039, 0.1404], ["O", "4e", 0.0353, 0.079, 0.389], ["O", "4e", 0.1344, 0.1366, 0.8601], ["O", "4e", 0.1848, 0.6254, 0.6128], ["O", "4e", 0.2596, 0.1261, 0.2636], ["O", "4e", 0.2798, 0.4952, 0.1547], ["O", "4e", 0.3053, 0.6526, 0.8747], ["O", "4e", 0.4553, 0.5493, 0.6849]], "relaxed_in": "r²SCAN+U (U = 2.5 eV on Fe)", "starting_structure": "a measured one from the Crystallography Open Database"}, "ground_state": {"method": "r²SCAN+U", "program": "dft", "energy_above_hull_meV_per_atom": 0, "magnetic_order": "antiferromagnetic"}, "notes_on_the_results": {"notes": ["They are fitted to E = −Σ J e·e over pairs of unit vectors, so a positive J favours parallel spins. There are 8 couplings, out to 7.0 Å, which take in those of longer bonds. Of the couplings, 1 is too small to tell from none, and taken as none. The fit has no separate term for 3 bonds within that reach, the shortest at 6.39 Å, so their couplings are either missing or taken in by others. The fit misses the energies by 0.01 meV per spin, where those energies span 2.4 meV per spin.", "All of one atom's couplings add up to: Fe1 +4.38, Fe2 +1.50 meV. In such a sum each counts as positive where it favours this order. In the model, parallel spins lie 1.4 meV per spin above this order, with the structure held.", "Cooled in UppASD, the model ends in a spiral or canted state, 0.02 meV per spin below this order. That gain is 1.8% of the cooled state's energy. In that state the Fe2–Fe2 pairs at 3.45 Å that are parallel in this order have a mean cosine of +0.04, and the Fe1–Fe2 pairs at 4.80 Å that are opposed in this order have a mean cosine of −0.72.", "In a classical Monte Carlo (UppASD) the cooled state orders at 2.2 K, against 11 K in mean field. Since that state isn't the collinear order that was calculated, neither of its temperatures is given as a value. In one direction its order has next to no stiffness, since its layers or chains are hardly coupled or since couplings cancel, and a lone layer or chain of such spins never quite orders. So the Monte Carlo's figure is only an estimate: the temperature at which the order spreads across the finite sample that was simulated, or across one of its layers. Whether and where the real crystal orders would depend on its anisotropy and on quantum fluctuations, which are left out."]}, "run_times": {"this_property": ["r²SCAN+U single point, 15 runs (spin-polarised): from 29 s (58 atoms, 3×3×3 k-mesh) to 78 s (116 atoms, 8 k-points) on 16 vCPUs (AMD EPYC), summing to 13 min.", "UppASD, classical Heisenberg Monte Carlo temperature scan with the model's ground state (6 spins and 24 couplings per cell, supercells of some thousands of spins): 74 s on 16 vCPUs (AMD EPYC).", "Together these used 3.9 vCPU-hours."]}}